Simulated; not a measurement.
{"formula": "YSF", "space_group": "P6_3/mmc", "property": "point defect", "of": {"defect": "F vacancy", "site": ["F", "2d", "1/3", "2/3", 0.75]}, "method": {"name": "r²SCAN supercell at one k-point, searched from several starting structures in PBEsol, corrected for its size, and set against HSE06's band edges", "program": "VASP 6.6.1, with our DFT code for the band edges and the permittivity, and pydefect 0.10.1 for the correction", "known_error": "Seven anion vacancies' levels were 0.6 eV from measured ones on average; formation energies were 0.5 eV off for Schottky and Frenkel pairs, nearly all in halides, and a like calculation of neutral oxygen vacancies was 0.8 eV off."}, "notes": ["The remaining notes are on the crystal's structure and ground state.", "A real form can lie above another if it is made at high pressure or temperature. DFT can also misrank two forms, as r²SCAN puts rutile above anatase, and hcp Co above bcc.", "The gap in r²SCAN is typically 20 to 30% too narrow, by our tests."], "caution": "Some of these results are doubtful; see the notes after them.", "values": {"host_band_gap_eV": 3.58, "stable_charges": [1, 0], "transition_levels": [{"charges": "+1/0", "above_valence_band_eV": 3.53, "below_conduction_band_eV": 0.05, "kind": "shallow donor"}], "formation_energy_with_fermi_level_at_valence_band_top_eV": {"+1": -3.53, "0": 0.0}, "formation_energy_with_fermi_level_in_mid_gap_eV": -1.74, "growth_for_these_energies": {"favours_the_defect": "most", "chemical_potentials_from_elements_at_0_K_eV": {"F": -5.32}, "in_equilibrium_with": ["the phases into which the crystal would decompose, in its place", "solid YF₃ from the Materials Project", "solid Y₂S₃ (structure by analogy)", "solid Y₃S₄ (structure by analogy)"]}, "opposite_growth": {"chemical_potentials_from_elements_at_0_K_eV": {"F": -3.98}, "in_equilibrium_with": ["the phases into which the crystal would decompose, in its place", "elemental S", "solid YF₃ from the Materials Project", "solid Y₂S₃ (structure by analogy)"], "adds_to_formation_energy_eV": 1.35}}, "structure": {"cell": {"a": 4.039, "c": 16.784}, "sites": [["Y", "2a", 0, 0, 0], ["Y", "2c", "1/3", "2/3", 0.25], ["S", "4f", "1/3", "2/3", 0.0861], ["F", "2b", 0, 0, 0.25], ["F", "2d", "1/3", "2/3", 0.75]], "relaxed_in": "r²SCAN", "starting_structure": "a measured one from the Crystallography Open Database"}, "ground_state": {"method": "r²SCAN", "program": "our DFT code", "energy_above_hull_meV_per_atom": 40, "magnetic_order": "none"}, "notes_on_the_results": {"notes": ["The perfect crystal gains by a distortion that a defect or a carrier set off in another calculation, so it is probably unstable at 0 K, and these numbers are for the undistorted form.", "Charges from +1 to −1 were calculated, in a supercell of 84 atoms whose images lie 10.7 Å apart. There, at one mean-value k-point, away from Γ, VASP relaxed six defect structures with PBEsol, and then, with r²SCAN, the best at each charge that the defect held. A relaxation stops, often at its first step in the second functional, once it is predicted to gain under 4 meV more in the first or 8 meV in the second, and that gain is counted. One that runs out of steps may have up to 50 meV left. The size correction (after Kumagai and Oba) uses a static permittivity taken as 12.0 to 14.0 by axis. In our DFT code's perturbation theory with r²SCAN a polar vibration is imaginary, at 114i cm⁻¹, so the crystal has no static permittivity of its own, and that vibration is taken as real and very soft. Of two sites it is on the one that is lowest at a charge of +1, by 0.00 eV in PBEsol. Its other charges were started only there, and on another site its levels may differ.", "Aligned by the mean electrostatic potential, HSE06's valence-band top lies 0.38 eV below r²SCAN's, and its conduction-band bottom 0.21 eV above r²SCAN's, whose gap is 2.99 eV with the supercell's settings. Unless it is said below, a deep level stays put while those edges move, so its depth changes by that edge's shift.", "The level (+1/0) is shallow: no deeper state of its electron was found by a search that began in PBEsol, and a hydrogen-like model with a calculated band mass of 0.7 free-electron masses binds it by roughly 0.054 eV.", "At a charge of +1, its 3 nearest Y (at first 2.33 Å away) move about 0.1 Å outwards, and its 3 nearest F (at first 2.33 Å away) move about 0.65 Å inwards.", "These energies put the crystal 23 meV per atom above its competing phases of other formulas, which is within the functional's error, so it is taken as level with them, which narrows the chemical potentials' range or fixes them.", "F₂ is taken as no richer than at 1000 K and 1 bar, and all else is at 0 K. With the Fermi level less than 3.53 eV above the valence-band top its energy is below zero, so it would form until it had pushed the Fermi level back.", "HSE06 often makes so wide a gap too narrow, by a few tenths of an eV or, in the widest, by over 2 eV, so levels may lie further from one edge or both than is given, and one just inside the true gap may be missed. The edges' error also passes into the formation energies of charged states, and of those with a shallow or localised carrier.", "The remaining notes are on the crystal's structure and ground state.", "The crystal lies 40 meV per atom above another structure of this formula, one from the Materials Project in space group P4/nmm."]}, "run_times": {"this_property": ["Our DFT code, r²SCAN single point (12 atoms, 72 k-points): 7 s on 4 vCPUs (Intel Xeon 6975P-C).", "Our DFT code, HSE06 single point (12 atoms, 72 k-points): 14 s on 16 vCPUs (AMD EPYC).", "Our DFT code, r²SCAN single point with band energies (12 atoms, 98 k-points, bands at 4 k-points): 5 s on 4 vCPUs (AMD EPYC).", "Our DFT code, r²SCAN DFPT Γ-point phonons, permittivity and Born charges with their ground state (12 atoms, 72 k-points, further k-points of its own for the field's response): 26 s on 16 vCPUs (AMD EPYC).", "pydefect, finite-size charge corrections, 5 runs: 2 s each on 4 vCPUs (Intel Xeon), summing to 10 s.", "Its runs, timed or not, include those on the perfect crystal, and any on an element, but not those behind its hull of competing phases."]}}